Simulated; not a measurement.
{"material": "amorphous Al₆₂Hf₂₄Mg₁₄ oxide", "nominal_atomic_percent": {"Al": 24.31, "Hf": 9.41, "Mg": 5.49, "O": 60.78}, "how_its_cells_were_made": "The learned potential PET-MAD-S 1.6 cooled 6 melts of about 99 atoms (starting temperature 3800 to 4400 K) at 83 to 97 K/ps, with its pressure corrected to DFT's, to 45% of their starting temperature, and then to 300 K in a few ps. VASP, in r²SCAN+rVV10 without spin, then relaxed each glass's atoms and volume at 0 K. Springs kept the hot anions from pairing. So fast a quench leaves more disorder than a real glass has, and the composition may really crystallise or unmix.", "cells": 6, "density": {"method": "The volume that VASP's r²SCAN+rVV10 gave after the learned potential's quench.", "known_error": "It was 4% from the measured density (root mean square) in 45 oxide glasses and dense films.", "g_per_cm3": 5.06}, "thermal_conductivity": {"method": "Calculated by the harmonic theory of Allen and Feldman, in r²SCAN+rVV10 without spin, by our plane-wave PAW DFT code. That relaxed each cell's atoms again at its volume, to 0.003 eV/Å, and found its force constants by perturbation theory, at 500 eV and Γ. They were interpolated to 4×4×4 wavevectors, with the long-ranged forces of the Born charges. A mode's diffusivity sums its couplings to the others by the heat flux, and we gave that sum's delta function a Gaussian's standard deviation of 1.4 meV, which is four spacings of the lower half of the modes. The modes have Bose–Einstein statistics, and the structure is frozen at every temperature. Anharmonicity, the long free paths of sound waves, any electrons' heat and a film's interfaces are left out.", "known_error": "It usually reads low, and it failed its check on films. For about 55 bulk oxide glasses at room temperature, it gave a median 0.8 of the measured value, and 0.65 to 1.1 for eight in ten. About a quarter of those were measured as diffusivities, which we multiplied by our own heat capacities. For 19 oxide and nitride films the median was 0.8 too, but that range was 0.5 to 1.6, and it predicted the changes between one laboratory's films no better than assuming none. In–Zn and In–Ga–Zn oxides read 0.45 to 0.75, and no oxide of Hf or Zr could be checked. Other temperatures are nearly unchecked, and the cold values can be much lower still, as Si₃N₄'s was at 100 K.", "numerical_tests": "In tests on three to fourteen oxide cells each, other k-points, a higher cutoff or HSE06 moved the value at 300 K by under 2%. Twice the atoms moved Al₂O₃'s by 2%, and SiO₂'s by −1 ± 8%. VASP's force constants, with our own sum, agreed within 3% in two cells.", "at_300_k_w_per_m_k": 1.07, "its_standard_error_over_the_cells": 0.02, "by_cell_at_300_k_w_per_m_k": {"1": 1.06, "2": 1.01, "3": 1.08, "4": 1.08, "5": 1.14, "6": 1.06}, "thermal_diffusivity_at_300_k_mm2_per_s": 0.427, "by_temperature_w_per_m_k": {"100 K": 0.415, "150 K": 0.649, "200 K": 0.833, "250 K": 0.971, "300 K": 1.07, "400 K": 1.2, "500 K": 1.28, "600 K": 1.32}}, "minimum_thermal_conductivity": {"method": "Cahill and Pohl's formula, for comparison, with the speeds of sound from Voigt's averages of VASP's r²SCAN+rVV10 elastic constants. For those a learned potential proposed how the ions follow a strain.", "known_error": "For about 75 oxides and nitrides, the value at 300 K was a median 1.0 times the measured one, and 0.7 to 1.6 for eight in ten. Such cells' Young's moduli average about a fifth under the measured ones, so the speeds are probably a tenth low.", "longitudinal_and_transverse_speeds_km_per_s": [6.15, 3.33], "at_300_k_w_per_m_k": 1.2, "at_high_temperature_w_per_m_k": 1.4}, "thermodynamics": {"method": "Our harmonic sums over the same r²SCAN+rVV10 modes of our DFT code, at constant volume.", "known_error": "They weren't checked against measurements. They leave out anharmonicity, expansion, the glass transition and the configurational entropy.", "heat_capacity_j_per_g_k": {"100 K": 0.163, "150 K": 0.271, "200 K": 0.365, "250 K": 0.439, "300 K": 0.497, "400 K": 0.574, "500 K": 0.619, "600 K": 0.648}, "vibrational_entropy_at_300_k_j_per_k_and_mole_of_atoms": 15.5, "zero_point_energy_mev_per_atom": 82.3}, "vibrations": {"method": "Our sums over the same harmonic r²SCAN+rVV10 modes and Allen–Feldman diffusivities of our DFT code, with the cells pooled. A participation ratio is 1 where all atoms share a mode's energy equally.", "known_error": "They weren't checked against measurements. In four cells of various glasses, VASP's wavenumbers agreed within about 5 cm⁻¹ (root mean square). So small a cell describes the lowest band poorly, and overstates a localised mode's participation ratio.", "columns": ["per cent of the modes", "their mean diffusivity in mm²/s", "per cent of the conductivity at 300 K", "their mean participation ratio at Γ", "per cent of the infrared intensity at Γ, by the Born charges of every cell"], "by_wavenumber_per_cm": {"0 to 100": [4.9, 0.697, 11.6, 0.14, 0.6], "100 to 200": [12.6, 0.443, 18.3, 0.31, 3.3], "200 to 300": [14.8, 0.477, 21.4, 0.44, 7.3], "300 to 400": [14.7, 0.455, 18.2, 0.45, 12.8], "400 to 500": [13.7, 0.403, 13.0, 0.42, 16.6], "500 to 600": [12.1, 0.338, 8.1, 0.38, 19.2], "600 to 700": [10.3, 0.284, 4.7, 0.32, 18.2], "700 to 800": [8.6, 0.262, 2.9, 0.26, 11.8], "800 to 900": [6.2, 0.239, 1.5, 0.18, 7.3], "900 to 1000": [1.9, 0.148, 0.2, 0.06, 2.5], "1000 to 1100": [0.2, 0.063, 0.0, 0.02, 0.4]}}, "dielectric_response": {"method": "Perturbation theory in r²SCAN+rVV10 by our DFT code, on a shifted 2×2×2 mesh, with the ions' part from the harmonic modes at Γ. One soft mode can dominate that part in a cell, so these are medians over every cell.", "known_error": "These weren't themselves checked against measurements. In 356 oxide cells both constants were a median 2% above those of a method in VASP, whose static constant erred by about 25% against measured oxides. That one was 1.6 to 1.8 times too high for five of nine films with much La or Zr, and only 0.4 to 0.6 of the four highest measured constants, those of Nb₂O₅, SrTa₂O₆, LaLuO₃ and a bismuth borate.", "electronic_dielectric_constant": 3.21, "static_dielectric_constant": 11.4, "mean_born_charges_e": {"Al": 2.83, "Hf": 4.48, "Mg": 2.11, "O": -2.01}}, "run_times": ["r²SCAN+rVV10 relaxation, perturbation theory with a field and Allen–Feldman sums in our DFT code, 6 runs (97 to 100 atoms): 411 to 454 s each on 16 vCPUs (AMD EPYC)."]}